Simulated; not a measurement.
{"material": "amorphous Ti₅₃Ta₃₀Al₁₇ oxide", "nominal_atomic_percent": {"Al": 5.55, "O": 67.37, "Ta": 9.79, "Ti": 17.29}, "how_its_cells_were_made": "The learned potential PET-MAD-S 1.6 cooled 6 melts of about 102 atoms (starting temperature 3500 to 4400 K) at 77 to 98 K/ps, with its pressure corrected to DFT's, to 45% of their starting temperature, and then to 300 K in a few ps. VASP, in r²SCAN+rVV10 without spin, then relaxed each glass's atoms and volume at 0 K. Springs kept the hot anions from pairing. So fast a quench leaves more disorder than a real glass has, and the composition may really crystallise or unmix.", "cell": "Number 5 of 6. One cell's values scatter about the glass's.", "atoms_in_the_cell": {"Al": 5, "O": 69, "Ta": 11, "Ti": 17}, "structure": {"method": "A learned potential's quench, last relaxed in r²SCAN+rVV10 by our DFT code.", "cubic_cell_side_angstrom": 10.649, "positions_angstrom": {"Al": [[0.68, 4.68, 5.97], [7.45, 10.31, 2.82], [10.46, 6.34, 3.44], [1.31, 0.76, 4.34], [10.37, 1.39, 10.44]], "O": [[3.01, 6.0, 2.38], [2.32, 0.75, 5.85], [10.6, 1.13, 5.46], [8.55, 2.59, 5.62], [4.85, 6.95, 4.72], [5.96, 2.62, 9.44], [4.25, 1.1, 7.96], [7.39, 9.9, 4.59], [0.16, 4.73, 4.29], [5.07, 4.52, 3.14], [7.3, 7.24, 4.63], [6.84, 6.34, 2.05], [9.4, 9.31, 6.08], [6.63, 3.17, 1.41], [1.27, 7.32, 3.92], [2.05, 0.44, 8.32], [6.05, 8.9, 2.88], [8.43, 1.61, 10.53], [0.41, 9.81, 1.72], [6.41, 0.16, 9.17], [8.18, 9.17, 8.7], [6.0, 0.4, 1.79], [8.59, 7.29, 0.03], [3.62, 2.47, 3.08], [0.13, 8.22, 9.62], [2.28, 0.29, 2.86], [3.94, 10.06, 10.61], [1.26, 7.55, 1.17], [0.18, 2.4, 8.99], [0.21, 5.39, 1.91], [9.21, 4.22, 10.47], [4.1, 5.93, 7.43], [6.51, 8.94, 0.04], [6.66, 8.5, 6.68], [1.71, 1.0, 10.64], [2.74, 8.24, 5.86], [2.6, 7.48, 9.05], [3.44, 8.79, 2.45], [8.44, 9.79, 1.42], [4.66, 7.33, 0.5], [4.57, 9.91, 5.52], [0.84, 9.63, 4.4], [1.37, 6.3, 6.56], [1.14, 9.18, 7.25], [9.77, 0.59, 7.61], [7.19, 0.71, 6.75], [9.97, 7.51, 7.44], [6.17, 2.08, 3.88], [9.87, 4.6, 7.02], [9.62, 7.58, 2.48], [7.6, 5.92, 6.99], [3.27, 5.2, 10.32], [1.37, 3.22, 6.72], [7.36, 4.58, 4.6], [1.12, 2.35, 3.54], [9.76, 6.95, 5.05], [2.08, 3.84, 1.74], [6.18, 3.26, 6.83], [5.98, 7.22, 9.02], [8.2, 3.45, 8.4], [3.89, 1.93, 0.67], [8.54, 0.99, 3.64], [0.65, 5.44, 9.37], [9.87, 10.34, 10.04], [4.4, 9.15, 8.06], [2.85, 4.88, 5.0], [0.16, 2.21, 1.29], [6.56, 5.17, 10.23], [8.92, 3.56, 2.65]], "Ta": [[7.43, 3.49, 10.3], [2.11, 1.83, 1.74], [10.01, 8.43, 0.89], [5.33, 2.15, 2.22], [4.12, 6.48, 9.31], [0.86, 1.5, 7.18], [4.88, 9.03, 1.27], [0.55, 8.14, 5.63], [8.66, 0.46, 5.66], [5.86, 8.69, 4.88], [3.12, 9.91, 6.89]], "Ti": [[3.39, 0.88, 9.78], [7.88, 2.82, 3.92], [1.63, 8.89, 2.72], [8.27, 7.36, 6.25], [7.76, 4.08, 6.64], [6.21, 8.99, 8.52], [9.92, 9.41, 8.24], [3.36, 6.41, 5.88], [1.91, 5.75, 1.04], [7.91, 10.45, 10.31], [6.35, 5.84, 3.69], [3.3, 4.4, 3.28], [10.02, 4.07, 8.83], [0.04, 3.65, 2.62], [6.9, 6.87, 0.25], [5.96, 1.71, 7.87], [0.86, 6.96, 8.5]]}}, "density": {"method": "The volume that VASP's r²SCAN+rVV10 gave after the learned potential's quench.", "known_error": "It was 4% from the measured density (root mean square) in 45 oxide glasses and dense films.", "g_per_cm3": 5.56}, "thermal_conductivity": {"method": "Calculated by the harmonic theory of Allen and Feldman, in r²SCAN+rVV10 without spin, by our plane-wave PAW DFT code. That relaxed the cell's atoms again at its volume, to 0.003 eV/Å, and found its force constants by perturbation theory, at 500 eV and Γ. They were interpolated to 4×4×4 wavevectors, with the long-ranged forces of the Born charges. A mode's diffusivity sums its couplings to the others by the heat flux, and we gave that sum's delta function a Gaussian's standard deviation of 1.2 meV, which is four spacings of the lower half of the modes. The modes have Bose–Einstein statistics, and the structure is frozen at every temperature. Anharmonicity, the long free paths of sound waves, any electrons' heat and a film's interfaces are left out.", "known_error": "It usually reads low, and it failed its check on films. For about 55 bulk oxide glasses at room temperature, it gave a median 0.8 of the measured value, and 0.65 to 1.1 for eight in ten. About a quarter of those were measured as diffusivities, which we multiplied by our own heat capacities. For 19 oxide and nitride films the median was 0.8 too, but that range was 0.5 to 1.6, and it predicted the changes between one laboratory's films no better than assuming none. In–Zn and In–Ga–Zn oxides read 0.45 to 0.75, and no oxide of Hf or Zr could be checked. Other temperatures are nearly unchecked, and the cold values can be much lower still, as Si₃N₄'s was at 100 K.", "cautions": ["Some of these results are doubtful; see the notes after them."], "at_300_k_w_per_m_k": 0.91, "along_x_y_and_z_at_300_k_w_per_m_k": [0.915, 0.942, 0.873], "by_temperature_w_per_m_k": {"100 K": 0.399, "150 K": 0.584, "200 K": 0.727, "250 K": 0.832, "300 K": 0.91, "400 K": 1.01, "500 K": 1.07, "600 K": 1.1}, "notes_on_the_results": {"cautions": ["In this cell, some interpolated modes away from Γ are imaginary, and are left out."]}}, "dielectric_response": {"method": "Perturbation theory in r²SCAN+rVV10 by our DFT code, on a shifted 2×2×2 mesh, with the ions' part from the harmonic modes at Γ. One soft mode can dominate that part in a cell.", "known_error": "These weren't themselves checked against measurements. In 356 oxide cells both constants were a median 2% above those of a method in VASP, whose static constant erred by about 25% against measured oxides. That one was 1.6 to 1.8 times too high for five of nine films with much La or Zr, and only 0.4 to 0.6 of the four highest measured constants, those of Nb₂O₅, SrTa₂O₆, LaLuO₃ and a bismuth borate.", "electronic_dielectric_constant": 4.81, "static_dielectric_constant": 21.7, "mean_born_charges_e": {"Al": 3.29, "O": -2.45, "Ta": 6.16, "Ti": 5.0}}, "run_times": ["r²SCAN+rVV10 relaxation, perturbation theory with a field and Allen–Feldman sums in our DFT code (102 atoms): 564 s on 16 vCPUs (AMD EPYC)."]}